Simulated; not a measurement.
{"formula": "NbCr3Ga2C2", "space_group": "P3m1", "property": "electric field gradients and quadrupole couplings", "method": {"name": "r²SCAN", "program": "dft", "known_error": "In our tests on 74 crystals, none a known magnet or with a U, 83 quadrupole couplings lay typically 10% from the measured ones, but small ones can be far off, and in four salts with nearly degenerate d orbitals Fe's Mössbauer splittings were mostly 1.6 to 3 times too large."}, "notes": ["The gradients are for atoms at rest. Vzz is the tensor's principal value of largest size. A coupling is the size of eQVzz/h, for the isotope's tabulated quadrupole moment Q (Stone, IAEA, INDC(NDS)-0833, 2021). A site's number counts its element's sites in the structure's order.", "The gradients are those of the magnetic state, whose order, uneven filling of the orbitals or slight distortion can give a site a gradient or an asymmetry that the structure's symmetry forbids. Where it makes a site's atoms differ, the largest is given. An NQR line leaves out the hyperfine field of that order, which would split it.", "The remaining notes are on the crystal's structure and ground state.", "r²SCAN puts the magnetic metals Cr, Fe and Co too low in energy beside many of their compounds, so one that has been made can seem unstable, most of all where that element is among its competing phases.", "r²SCAN can give a metal moments that are too large, or that the real one lacks, and can choose the wrong order."], "caution": "The crystal's structure or ground state is in some doubt; see the notes after the results.", "structure": {"cell": {"a": 3.011, "c": 12.846}, "sites": [["Nb", "1a", 0, 0, 0], ["Cr", "1a", 0, 0, 0.3383], ["Cr", "1b", "1/3", "2/3", 0.4969], ["Cr", "1b", "1/3", "2/3", 0.8203], ["Ga", "1a", 0, 0, 0.6589], ["Ga", "1b", "1/3", "2/3", 0.174], ["C", "1c", "2/3", "1/3", 0.4175], ["C", "1c", "2/3", "1/3", 0.8942]], "relaxed_in": "r²SCAN", "starting_structure": "a calculated one from the Open Quantum Materials Database"}, "values": {"sites": {"Nb": {"Vzz_1e21_V_per_m2": 3.36, "asymmetry": 0.0, "isotope": "93Nb", "quadrupole_coupling_size_MHz": 26.0, "highest_NQR_line_MHz": 4.34}, "Cr1": {"Vzz_1e21_V_per_m2": 1.27, "asymmetry": 0.0, "isotope": "53Cr", "quadrupole_coupling_size_MHz": 4.6, "highest_NQR_line_MHz": 2.3}, "Cr2": {"Vzz_1e21_V_per_m2": 1.18, "asymmetry": 0.0, "isotope": "53Cr", "quadrupole_coupling_size_MHz": 4.29, "highest_NQR_line_MHz": 2.14}, "Cr3": {"Vzz_1e21_V_per_m2": 1.07, "asymmetry": 0.0, "isotope": "53Cr", "quadrupole_coupling_size_MHz": 3.89, "highest_NQR_line_MHz": 1.94}, "Ga1": {"Vzz_1e21_V_per_m2": -15.3, "asymmetry": 0.0, "Vzz_axis": "along c", "isotope": "69Ga", "quadrupole_coupling_size_MHz": 63.3, "highest_NQR_line_MHz": 31.7}, "Ga2": {"Vzz_1e21_V_per_m2": -13.9, "asymmetry": 0.0, "Vzz_axis": "along c", "isotope": "69Ga", "quadrupole_coupling_size_MHz": 57.5, "highest_NQR_line_MHz": 28.7}, "C1": {"Vzz_1e21_V_per_m2": 0.15, "asymmetry": 0.0}, "C2": {"Vzz_1e21_V_per_m2": 0.37, "asymmetry": 0.0}}}, "ground_state": {"method": "r²SCAN", "program": "dft", "energy_above_hull_meV_per_atom": 37, "magnetic_order": "ferrimagnetic", "kind_of_order_is_decided_in_this_method": false}, "notes_on_the_results": {"notes": ["By Löwdin's projections, Ga1's p orbital along the axis of Vzz holds 1.01 electrons, and the two across it 0.61 each on average; Ga2's p orbital along the axis of Vzz holds 0.99 electrons, and the two across it 0.63 each on average. These counts move charge from anions to cations, so they compare only between sites with like neighbours, and to about 0.03 electron. In our tests such counts followed large changes of a gradient, but not always those of about 10%.", "At Nb, Cr1, Cr2, Cr3, C1 and C2, a coarser mesh of k-points may change the gradient by up to a quarter, or by 0.04 × 10²¹ V/m² where it is small.", "The remaining notes are on the crystal's structure and ground state.", "The magnetic order is undecided, since the lowest states are too close to rank with confidence."]}, "run_times": {"this_property": ["r²SCAN single point with electric field gradients, 2 runs (8 atoms, spin-polarised): 42 s (1,764 k-points) and 84 s (4,500 k-points) on 16 vCPUs (AMD EPYC).", "r²SCAN single point (8 atoms, 972 k-points, spin-polarised): 30 s on 16 vCPUs (AMD EPYC).", "Together these used 42 vCPU-minutes."]}}